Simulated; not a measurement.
{"formula": "SnF4", "space_group": "I4/mmm", "property": "point defect", "of": {"defect": "Ni on Sn's site"}, "method": {"name": "DD-RSH-CAM supercell at one k-point, with the atoms held where r²SCAN+rVV10 left them after a search in PBEsol, and corrected for its size", "program": "VASP 6.6.1, with our DFT code for the band gap and the permittivities, and pydefect 0.10.1 for the correction", "known_error": "Only four levels of V to Ni in semiconductors were checked, which were 0.5 eV from measured ones on average and up to 1.2."}, "notes": ["Charges from +2 to −4 were calculated, in a supercell of 80 atoms whose images lie 11.2 Å apart. There, at one mean-value k-point, away from Γ, VASP relaxed 33 defect structures with PBEsol, and then, with r²SCAN+rVV10, the best at each charge that the defect held. A relaxation stops, often at its first step in the second functional, once it is predicted to gain under 4 meV more in the first or 8 meV in the second, and that gain is counted. One that runs out of steps may have up to 50 meV left. The size correction (after Kumagai and Oba) uses a static permittivity of 4.0 to 10.5 by axis.", "Only the nearest neighbours are listed, so longer bonds may be left out.", "In our tests on seven alkali halides, DD-RSH-CAM's gap was within 0.45 eV of the measured one in five, and 0.8 and 1.3 eV too wide in the two fluorides. So this gap may be too wide, and levels may lie nearer one edge or both than is given.", "The remaining notes are on the crystal's structure and ground state.", "The gap of a halide in r²SCAN+rVV10 is typically 25 to 35% too narrow, by our tests."], "caution": "Some of these results are doubtful; see the notes after them.", "values": {"host_band_gap_eV": 9.53, "stable_charges": [0, -1, -2], "transition_levels": [{"charges": "0/-1", "above_valence_band_eV": 4.1, "below_conduction_band_eV": 5.43}, {"charges": "-1/-2", "above_valence_band_eV": 6.08, "below_conduction_band_eV": 3.45}]}, "structure": {"cell": {"a": 4.062, "c": 7.67}, "sites": [["Sn", "2a", 0, 0, 0], ["F", "4c", 0, 0.5, 0], ["F", "4e", 0, 0, 0.2462]], "relaxed_in": "r²SCAN+rVV10", "starting_structure": "a measured one from the Crystallography Open Database"}, "ground_state": {"method": "r²SCAN+rVV10", "program": "our DFT code", "energy_above_hull_meV_per_atom": 0, "magnetic_order": "none"}, "notes_on_the_results": {"notes": ["VASP then ran DD-RSH-CAM on three of the defect's structures and on the perfect cell, with the atoms held. Those are the states that were stable in r²SCAN or might become so, with any other spin that lay lowest in PBEsol but that neither of the two could hold, and the hybrid hasn't tested any other charge. The valence-band top is the perfect cell's highest level, moved by r²SCAN's step from its k-point to the true top, and the gap of 9.5 eV is DD-RSH-CAM's by our DFT code. These values leave out spin–orbit coupling, which hardly changes the ground state's gap. DD-RSH-CAM's share of exact exchange falls from 100% at short range to 42% at long range, which is the inverse of the crystal's electronic permittivity, and is half way between at 0.3 Å.", "As the Fermi level rises through the gap, the defect's charge goes from 0 to −1, then −2. (0/−1) lies 4.10 eV above the valence-band top and 5.43 eV below the conduction-band bottom. (−1/−2) lies 6.08 eV above the valence-band top and 3.45 eV below the conduction-band bottom. No positive state was found to be stable in the gap.", "Counting from the valence-band top, the study from r²SCAN+rVV10's energies, in HSE06's gap of 5.7 eV, has (0/−1) at 2.23 eV; (−1/−2) at 4.90 eV. That puts (0/−1) 3.44 eV and (−1/−2) 0.77 eV below HSE06's conduction-band bottom.", "At a charge of −2, with two unpaired electrons and 95% of the atoms' spin on one Ni, it has 6 F at 1.90 to 2.06 Å, where Sn had 6 F at 1.89 to 2.03 Å. At a charge of −1, with one unpaired electron and 81% of the atoms' spin on one Ni, it has 6 F at 1.76 to 1.98 Å, where Sn had 6 F at 1.89 to 2.03 Å. At a charge of 0, with two unpaired electrons and 78% of the atoms' spin on one Ni and one F, it has 6 F at 1.71 to 1.94 Å, where Sn had 6 F at 1.89 to 2.03 Å.", "At a charge of 0, DD-RSH-CAM leaves a force of 5.1 eV/Å, net of any in the perfect cell, on an atom, so that state might gain up to some tenths of an eV by relaxing.", "At a charge of 0 at least one starting structure didn't settle, or rearranged the whole cell, and is left out. Where Ni has a partly filled d or f shell, its levels are less sure, since its structures and spins come from semilocal functionals, and a hybrid too can misplace such a shell.", "In r²SCAN another spin lay about as low at a charge of 0 and −1. The hybrid may not have been run with that spin, so such a charge may be more stable than it seems here.", "The remaining notes are on the crystal's structure and ground state.", "Learned potentials relaxed some other structures of this formula and put them higher, and DFT didn't calculate them, so one may still be lower."]}, "run_times": {"this_property": ["Our DFT code, r²SCAN DFPT permittivity and Born charges with their ground state (5 atoms, 128 k-points, further k-points of its own for the field's response): 8 s on 4 vCPUs (AMD EPYC).", "Our DFT code, RPA@r²SCAN dielectric matrix at one q-point with its ground state (5 atoms, 9 k-points, 568 empty bands, 150 eV screening cutoff): 5 s on 4 vCPUs (AMD EPYC).", "Our DFT code, DD-RSH-CAM single point (5 atoms, 75 k-points): 8 s on 16 vCPUs (AMD EPYC).", "Our DFT code, DD-RSH-CAM's screened stand-in single point with band energies (5 atoms, 75 k-points, bands at 1 k-point): 12 s on 16 vCPUs (AMD EPYC).", "Our DFT code, r²SCAN single point, 2 runs (5 atoms): 4 s (128 k-points) and 6 s (600 k-points) on 4 vCPUs (AMD EPYC).", "Our DFT code, r²SCAN single point with band energies, 3 runs (5 atoms): from 4 s (7×7×7 k-mesh, bands at 4 k-points) to 7 s (128 k-points, bands at 90 k-points) on 4 vCPUs (AMD EPYC), summing to 16 s.", "Our DFT code, HSE06 single point with band energies (5 atoms, 75 k-points, bands at 1 k-point): 8 s on 16 vCPUs (AMD EPYC).", "Our DFT code, r²SCAN DFPT Γ-point phonons, permittivity and Born charges with their ground state (5 atoms, 128 k-points, further k-points of its own for the field's response): 15 s on 4 vCPUs (AMD EPYC).", "pydefect, finite-size charge corrections, 36 runs: 2 to 4 s each on 4 vCPUs, summing to 86 s.", "Its runs, timed or not, include those on the perfect crystal, and the semilocal search for the defect's structures."]}}